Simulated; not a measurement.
{"property": "capture of carriers at a defect's level", "host": "4H-SiC", "formula": "SiC", "space_group": "P6_3mc", "defect": "Si on a site of C next to an interstitial H", "symbol": "Si_C–H_i", "level": "(+1/0)", "lies_on": "the hexagonal site of C", "method": "Every value is calculated by DFT, and not measured, in our plane-wave PAW DFT code. Each is under its method's name: the screened hybrid HSE06; DD-r²SCAN, which is r²SCAN with a share of 1/ε∞ = 0.151 of unscreened exact exchange; the middle-range hybrid HISS; or plain r²SCAN, whose gap is too narrow. The cell has 160 sites, on r²SCAN's lattice, with a shifted 2×2×2 k-mesh and smooth cutoffs centred on 480 eV (HSE06 and HISS) and 510 eV (DD-r²SCAN and r²SCAN). Each charge's start came from a search of many sites, shapes and spins in r²SCAN and HSE06, on an earlier build. HSE06 relaxed those starts. To find two states that a downhill path joins, one charge's structure is then given the other charge and relaxed. Each method relaxed both states at those spins, and followed each along the line through the minima, with closed shells kept unpolarised. Lower electronic states were searched for at both minima's structures, and not at the other points. The points take a looser SCF tolerance than the default, which moved a test's energy by under 0.2 meV. Where the carrier leaves its orbital on the defect, the difference of the two curves is extended as a straight line. Levels have Kumagai and Oba's correction (Phys. Rev. B 89, 195205), and count from that method's own band edges. The ions beyond the cell are added, as a second vibration that a point charge displaces, to the relaxation energies, Huang–Rhys factors, light, barriers and cross-sections. Cross-sections follow Alkauskas, Yan and Van de Walle (Phys. Rev. B 90, 075202), on each method's anharmonic curves. All take HSE06's electron–phonon coupling with the bands within 26 meV of the edge, uncorrected for the cell's charge, and a point charge's Sommerfeld factor at HSE06's harmonic mean mass. That analysis is by our own code. There is no spin–orbit coupling, dispersion term, vibrational entropy or narrowing of the gap by vibrations.", "lab_check": {"result": "This kind missed most of the marks that were set before it was compared with measurements. Only its levels passed. The figures are HSE06's, mostly for Si, Ge and GaN, and no gate oxide or silicon nitride was checked.", "levels": "Passed in HSE06 and DD-r²SCAN, and missed in the other two. 55 of 57 were found, and missed by 0.13 eV on average (10% of the gap), and by up to 0.67. DD-r²SCAN's missed by 0.13, HISS's by 0.18 and r²SCAN's by 0.28. Differences within a host missed by 0.14 eV, which is 90% of their mean size, though those over 0.2 eV had the right sign in 93% of pairs. The only three in oxides (Ga₂O₃ and ZnO) were all about 0.4 eV too shallow (34 to 71% of their depth). HSE06's gaps of GaN and AlN are 8% too narrow, and the other hybrids' 5 to 16% too wide. Oxides' gaps may be further off.", "relaxation_energies": "Missed. 20 were too large by 0.17 eV on average (53% of the measured mean), as an offset and not a factor, and the other hybrids' were larger still. In GaN about 0.07 eV of that comes from how the measured ones are defined. Changes within a host were good to 28%, and those over 0.1 eV had the right sign in 96% of pairs. Ten phonon energies were 37% too low, largely as they leave out the ions beyond the cell.", "light": "Missed. All 16 energies were too low, by 0.45 eV on average (17%; DD-r²SCAN's missed by 12% and HISS's by 11%) and by up to 1.3 in ZnO, though changes over 0.2 eV within a host all had the right sign. Ten widths in GaN were within 11% on average, but their order was unreliable.", "cross_sections": "Missed badly. 30 of 44 got a value. The 16 that release under three times their relaxation energy were off by a median factor of 10, and by up to 10⁵. The other 14 were off by a median factor of about 6,000, and by up to 10¹⁰ or more, nearly all too low, as were all 7 at attractive centres.", "barriers": "Missed. The cross-sections' own had a value for only 11, which missed by 0.02 eV on average, or as much as their size. Of the 16 classical barriers on the curves, 8 were under 0.1 eV, and the rest were 0.12 to 2.3 eV. So a high barrier or a small cross-section here doesn't show that the real capture is slow."}, "known_error": "A random sample, of 69 levels of 25 defects, was repeated in HSE06 in a cell about twice as large, at one k-point. In gaps over 2 eV the levels moved by 0.3% of the gap on average, the relaxation energies by 1.5% of their mean and the barriers by 5% of theirs. In narrower gaps those were 1.3%, 7% and 27%, the last mostly in a few cases. Cross-sections typically moved under twofold, but at worst by over 10⁵ (in Ge). By the later, fuller set of those repeats, about one in nine distances between the minima, and one in seven Huang–Rhys factors, moved by 10% or more. Searching 26 crossings in all coordinates changed their barriers by about 20% of their mean, and lowered 5 by over 0.1 eV. In a small cell, VASP's HSE06 repeated 172 sums of the two relaxation energies to 0.3% of their mean in the wider gaps, and to 0.5% in the narrower. In one more it ended in another electronic state, and was 55% higher. A barrier that rests on an extended curve is rough. Searching 61 defects again, with three times the random moves, found a lower state at 7 of their 183 stable charges (4%).", "definitions": "Q is the mass-weighted distance along the straight line from the higher charge's minimum (x = 0) to the lower's (x = 1). A charge's relaxation energy is its energy at the other's structure above its own minimum. Its phonon energy is from the cell's curvature along Q about that minimum, and its Huang–Rhys factor counts the phonons in its relaxation. A barrier on the curves is the least classical energy at which the two states meet, with the carrier at its band's edge. Tunnelling or a crossing off the line can make a real activation energy far lower, and a repulsive centre's field adds to it. Marcus's is (released − λ)²/4λ, for the mean relaxation energy λ, where the two are within twofold. A capture is inverted if it releases more than the final charge's relaxation energy. Light's energies are vertical ones, between the level and that band's edge. They're given where they lie in the gap and both charges keep the carrier on the defect, and don't show that it glows. A width is at half height, for a Gaussian. It takes one vibration along the line for all those in the cell, and so is narrower than they would give wherever soft and stiff ones both take part. A cross-section is for direct capture by many phonons alone, into one final structure, and is the coefficient over √(3kT/m), with the density-of-states mass. It leaves out capture through excited or hydrogen-like states, other vibrations, Auger capture and light, so a real one can be far larger. The carrier is taken to be in its band, though many oxides trap holes by themselves. A host's atom between the sites, with an empty site beside it, has sometimes just swung aside by about 1 Å, with its bonds whole. A small v is a vacancy.", "notes_with_values_in_HSE06_unless_they_name_another_method": ["Some of these results are doubtful; see the notes after them."], "band_gap_eV": {"HSE06": 3.14, "DD-r²SCAN": 3.5, "HISS": 3.68, "r²SCAN": 2.61}, "level_above_valence_band_eV": {"HSE06": 1.99, "DD-r²SCAN": 2.11, "HISS": 2.33, "r²SCAN": 1.59}, "distance_between_the_minima_u½Å": {"HSE06": 1.76, "DD-r²SCAN": 1.73, "HISS": 1.78, "r²SCAN": 1.73}, "longest_move_of_an_atom_Å": {"HSE06": 1.25, "DD-r²SCAN": 1.24, "HISS": 1.22, "r²SCAN": 1.25}, "part_of_each_relaxation_energy_from_ions_beyond_the_cell_eV": 0.09, "states": [{"charge": 1, "net_spin_μB": 0, "structure_in_HSE06": "One H lies between the sites, with 2 Si at 1.48 to 1.65 Å. One Si lies on a 4-fold site of C, with 1 H at 1.48 Å and 4 Si at 2.15 to 2.34 Å. Those two atoms are 1.48 Å apart.", "relaxation_energy_eV": {"HSE06": 0.91, "DD-r²SCAN": 0.94, "HISS": 1.05, "r²SCAN": 0.85}, "phonon_energy_meV": {"HSE06": 75, "DD-r²SCAN": 77, "HISS": 73, "r²SCAN": 77}, "Huang_Rhys_factor": {"HSE06": 12.0, "DD-r²SCAN": 12.0, "HISS": 14.0, "r²SCAN": 11.0}}, {"charge": 0, "net_spin_μB": 1, "structure_in_HSE06": "One H lies between the sites, with 2 Si at 1.66 to 1.84 Å. One Si lies on a 4-fold site of C, with 1 H at 1.66 Å and 4 Si at 2.15 to 2.19 Å. Those two atoms are 1.66 Å apart.", "relaxation_is_a_rough_one_from_an_extended_curve_in": "HSE06, DD-r²SCAN, HISS and r²SCAN", "relaxation_energy_eV": {"HSE06": 1.46, "DD-r²SCAN": 1.55, "HISS": 1.71, "r²SCAN": 1.5}, "phonon_energy_meV": {"HSE06": 93, "DD-r²SCAN": 94, "HISS": 95, "r²SCAN": 93}, "Huang_Rhys_factor": {"HSE06": 15.0, "DD-r²SCAN": 16.0, "HISS": 18.0, "r²SCAN": 16.0}}], "electron_capture": {"reaction": "Si_C–H_i(+1) + e⁻ → Si_C–H_i(0)", "centre": "attractive", "energy_released_eV": {"HSE06": 1.15, "DD-r²SCAN": 1.39, "HISS": 1.35, "r²SCAN": 1.02}, "barrier_rests_on_an_extended_curve_in": "HSE06, DD-r²SCAN, HISS and r²SCAN", "barrier_on_the_curves_eV": {"HSE06": 0.05, "DD-r²SCAN": 0.01, "HISS": 0.04, "r²SCAN": 0.08}, "Marcus's_barrier_eV": {"HSE06": 0.0, "DD-r²SCAN": 0.0, "HISS": 0.0, "r²SCAN": 0.01}, "absorbed_light_that_frees_the_carrier_eV": {"HSE06": 2.06, "DD-r²SCAN": 2.33, "HISS": 2.39, "r²SCAN": 1.87}, "doubts_on_the_cross_section": "A value over 1.2e-13 cm² passes what s-wave scattering allows at 300 K, so it only shows that the capture is very fast.", "direct_multiphonon_cross_section_at_300_K_cm²": {"HSE06": 3.4e-13, "DD-r²SCAN": 7.3e-13, "HISS": 2.9e-13, "r²SCAN": 9.3e-14}, "its_range_among_the_hybrids_in_decades": 0.4, "in_HSE06": {"coupling_eV_per_u½Å": 0.15, "coupling_taken_at": "Si_C–H_i(0)", "Sommerfeld_factor_at_300_K": 9.5, "coefficient_at_300_K_cm³_per_s": 6.8e-06, "cross_section_cm²": {"150 K": 6.8e-13, "450 K": 2.3e-13}, "its_activation_energy_near_300_K_eV": -0.02}}, "hole_capture": {"reaction": "Si_C–H_i(0) + h⁺ → Si_C–H_i(+1)", "centre": "neutral", "energy_released_eV": {"HSE06": 1.99, "DD-r²SCAN": 2.11, "HISS": 2.33, "r²SCAN": 1.59}, "barrier_rests_on_an_extended_curve_in": "HISS", "Marcus's_barrier_eV": {"HSE06": 0.14, "DD-r²SCAN": 0.15, "HISS": 0.17, "r²SCAN": 0.04}, "emitted_light_eV": {"HSE06": 1.08, "DD-r²SCAN": 1.17, "HISS": 1.29, "r²SCAN": 0.74}, "its_width_at_0_K_eV": {"HSE06": 0.47, "DD-r²SCAN": 0.49, "HISS": 0.53, "r²SCAN": 0.45}, "direct_multiphonon_cross_section_at_300_K_cm²": {"HSE06": 9.9e-19, "DD-r²SCAN": 3.3e-19, "HISS": 1.9e-19, "r²SCAN": 5.3e-17}, "its_range_among_the_hybrids_in_decades": 0.7, "in_HSE06": {"coupling_eV_per_u½Å": 0.15, "coupling_taken_at": "Si_C–H_i(0)", "Sommerfeld_factor_at_300_K": 1.0, "coefficient_at_300_K_cm³_per_s": 9.1e-12, "cross_section_cm²": {"150 K": 1.2e-18, "450 K": 1.2e-18}, "its_activation_energy_near_300_K_eV": 0.0}}, "agreement_between_methods": {"the_level_lies": {"in the gap's upper half": "HSE06, DD-r²SCAN, HISS and r²SCAN"}, "the_lower_barrier_on_the_curves_is": {"the electron's": "HSE06, DD-r²SCAN, HISS and r²SCAN"}, "the_electron's_capture_is": {"not inverted": "HSE06, DD-r²SCAN, HISS and r²SCAN"}, "the_hole's_capture_is": {"inverted": "HSE06, DD-r²SCAN, HISS and r²SCAN"}, "range_of_λ_among_the_hybrids_as_percent_of_its_mean": 15}, "atoms_in_HSE06": {"orbital_that_takes_the_carrier": "By Löwdin's projections at x = 0.5 and one k-point, which can make like atoms differ, it has 18% on H1 (mostly s), 12% on Si4 (mostly p), 11% on Si2 (mostly p), 8% on Si1 (mostly p), 6% on C2 (mostly p) and 5% on Si3 (mostly p), and 7% on the half of the atoms that is furthest from the defect.", "bonds_and_near_distances_that_change_most_Å_from_+1_to_0": ["H1–Si1 1.480 → 1.664", "Si2–H1 1.655 → 1.837", "Si2–Si1 2.340 → 2.185", "Si3–Si1 2.209 → 2.154", "Si4–Si1 2.146 → 2.189", "Si6–C3 1.893 → 1.857"], "columns": "atom | place at x = 0, in Å from the defect's middle | move to x = 1, in Å | moments at x = 0 and 1, in μB", "nearest_atoms": ["Si1 | 0.01 0.53 0.51 | 0.04 -0.10 -0.11 | 0.00 0.15", "H1 | -0.01 -0.53 -0.51 | 1.22 0.30 -0.07 | 0.00 0.14", "Si2 | 0.00 0.47 -1.83 | 0.00 -0.01 0.04 | 0.00 0.11", "C1 | 0.00 -1.37 -2.22 | -0.03 0.00 0.01 | 0.00 0.01", "Si3 | 0.00 -1.58 1.16 | -0.01 -0.01 -0.02 | 0.00 0.02", "Si4 | -1.82 1.48 1.11 | 0.07 -0.02 -0.01 | 0.00 0.11", "Si5 | 1.84 1.49 1.11 | -0.06 0.01 0.03 | 0.00 0.02", "C2 | -1.57 1.36 -2.18 | -0.01 0.01 -0.04 | 0.00 0.04", "C3 | 1.58 1.36 -2.17 | -0.01 0.03 -0.04 | 0.00 0.02", "Si6 | 1.56 1.36 -4.06 | 0.00 0.01 -0.01 | 0.00 0.00"]}, "curves_in_HSE06": {"columns": "x | Q in u½Å | the cell's energy in eV above its own minimum, of Si_C–H_i(+1) | of Si_C–H_i(0). Brackets mark a point that the curve leaves out, as one charge's electrons are changing their state there or before it, and a dash one that wasn't obtained.", "points": ["-0.92 | -1.63 | 2.215 | –", "-0.68 | -1.21 | 1.348 | –", "-0.46 | -0.81 | 0.617 | (1.314)", "-0.24 | -0.42 | 0.155 | (1.119)", "0.00 | 0.00 | 0.000 | (1.067)", "0.10 | 0.18 | 0.019 | (1.073)", "0.20 | 0.35 | 0.065 | (1.055)", "0.30 | 0.53 | 0.123 | 0.975", "0.40 | 0.71 | 0.183 | 0.834", "0.50 | 0.88 | 0.244 | 0.654", "0.60 | 1.06 | 0.310 | 0.459", "0.70 | 1.23 | 0.390 | 0.277", "0.80 | 1.41 | 0.497 | 0.129", "0.90 | 1.59 | 0.638 | 0.033", "1.00 | 1.76 | 0.820 | 0.000", "1.21 | 2.13 | 1.317 | 0.142", "1.43 | 2.51 | 1.981 | 0.586", "1.66 | 2.93 | (2.909) | 1.495"]}, "host_crystal": {"primitive_cell_Å": ["3.0779 0.0000 0.0000", "-1.5390 2.6655 0.0000", "0.0000 0.0000 10.0772"], "supercell_matrix": [[0, 4, 0], [2, -1, -1], [-5, -2, 0]], "nearest_image_Å": 12.3, "means_over_directions_in_r²SCAN": {"optical_permittivity": 6.64, "static_permittivity": 10.0, "mean_longitudinal_optical_phonon_meV": 121}, "masses_of_one_band_and_valley_in_HSE06": {"electron": {"density_of_states": 0.35, "harmonic_mean": 0.34}, "hole": {"density_of_states": 1.6, "harmonic_mean": 0.68}}}, "notes_on_the_results": {"notes_with_values_in_HSE06_unless_they_name_another_method": ["This Si_C–H_i(+1) lies 0.13 eV above the lowest that was found at that charge, which lies on the quasi-cubic site of C. The level between the two charges' lowest states, which needs a change of site, is at 2.11 eV from the valence band's edge.", "Si_C–H_i(0) is never the lowest charge (a negative U), by at least 0.26 eV: +1 and -1 are equal at 1.85 eV from the valence band's edge, though their lowest states and its own aren't all on one kind of site.", "In HSE06, DD-r²SCAN, HISS and r²SCAN an atom moves by over 0.6 Å, so one straight vibration describes the change only roughly."]}, "run_times": ["HSE06 relaxation and search for lower electronic states in our DFT code, 4 runs (161 atoms): 23 to 36 s each on one H100.", "HSE06 in our DFT code: both charges' relaxations, the points of both curves, and the searches for lower electronic states (161 atoms): 255 s on one H100.", "HSE06 relaxation of the perfect supercell, and band edges in the primitive cell, in our DFT code (160 atoms): 14 s on one H200.", "HSE06 electron–phonon couplings with the band edges in our DFT code (161 atoms): 103 s on one H100.", "DD-r²SCAN in our DFT code: both charges' relaxations, the points of both curves, and the searches for lower electronic states (161 atoms): 313 s on one H100.", "DD-r²SCAN relaxation of the perfect supercell, and band edges in the primitive cell, in our DFT code (160 atoms): 15 s on one H200.", "HISS in our DFT code: both charges' relaxations, the points of both curves, and the searches for lower electronic states (161 atoms): 439 s on one H100.", "HISS relaxation of the perfect supercell, and band edges in the primitive cell, in our DFT code (160 atoms): 38 s on one H200.", "r²SCAN in our DFT code: both charges' relaxations, the points of both curves, and the searches for lower electronic states (161 atoms): 1,392 s on 32 vCPUs (AMD EPYC 9755).", "r²SCAN relaxation of the perfect supercell, and band edges in the primitive cell, in our DFT code (160 atoms): 17 s on 32 vCPUs (AMD EPYC)."]}